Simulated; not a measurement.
{"formula": "Ti4Ge3Si", "space_group": "P2_1/m", "property": "Raman spectrum", "method": {"name": "harmonic modes at Γ, from force constants by perturbation theory in r²SCAN", "program": "The DFT code, with our own scripts for the modes and their symmetries", "known_error": "In our tests on 8 metals, half of 23 measured Raman lines were met within 2.1%, but three were 13 to 15% off."}, "notes": ["Only a few kinds of bond are examined in naming a mode's motion, so it may also stretch others.", "The lines' areas aren't calculated.", "The k-points can move a metal's low modes far: in our tests a denser mesh raised one by half in one metal, and made a large imaginary one real in another."], "caution": "Some of these results are doubtful; see the notes after them.", "values": {"lines_allowed_by_symmetry": 24, "strongest_line_cm-1": null, "strongest_line_percent_of_area": null, "strongest_line_efficiency_1e-9_per_cm_per_sr": null, "total_efficiency_1e-9_per_cm_per_sr": null, "lines": [{"frequency_cm-1": 88, "symmetry": "Ag", "kinetic_energy_and_motion": "Ge 45%, Ti 42%"}, {"frequency_cm-1": 117, "symmetry": "Bg", "kinetic_energy_and_motion": "Ge 47%, Ti 45%"}, {"frequency_cm-1": 120, "symmetry": "Ag", "kinetic_energy_and_motion": "Ge 67%, Ti 30%"}, {"frequency_cm-1": 136, "symmetry": "Ag", "kinetic_energy_and_motion": "Ti 47%, Ge 43%"}, {"frequency_cm-1": 142, "symmetry": "Bg", "kinetic_energy_and_motion": "Ti 61%, Ge 33%"}, {"frequency_cm-1": 149, "symmetry": "Ag", "kinetic_energy_and_motion": "Ge 77%, Ti 23%"}, {"frequency_cm-1": 163, "symmetry": "Ag", "kinetic_energy_and_motion": "Ge 52%, Ti 46%"}, {"frequency_cm-1": 172, "symmetry": "Bg", "kinetic_energy_and_motion": "Ge 51%, Ti 48%; stretches Ge–Ge"}, {"frequency_cm-1": 173, "symmetry": "Ag", "kinetic_energy_and_motion": "Ge 52%, Ti 46%"}, {"frequency_cm-1": 197, "symmetry": "Ag", "kinetic_energy_and_motion": "Ti 67%, Ge 23%"}, {"frequency_cm-1": 226, "symmetry": "Ag", "kinetic_energy_and_motion": "Ge 50%, Ti 35%, Si 15%"}, {"frequency_cm-1": 227, "symmetry": "Bg", "kinetic_energy_and_motion": "Ti 99%"}, {"frequency_cm-1": 250, "symmetry": "Ag", "kinetic_energy_and_motion": "Ti 84%"}, {"frequency_cm-1": 252, "symmetry": "Bg", "kinetic_energy_and_motion": "Ge 71%, Ti 28%"}, {"frequency_cm-1": 276, "symmetry": "Ag", "kinetic_energy_and_motion": "Ti 67%, Ge 32%"}, {"frequency_cm-1": 282, "symmetry": "Bg", "kinetic_energy_and_motion": "Ti 49%, Ge 47%"}, {"frequency_cm-1": 284, "symmetry": "Ag", "kinetic_energy_and_motion": "Ti 65%, Ge 32%"}, {"frequency_cm-1": 288, "symmetry": "Ag", "kinetic_energy_and_motion": "Ti 69%, Ge 30%"}, {"frequency_cm-1": 293, "symmetry": "Bg", "kinetic_energy_and_motion": "Ti 54%, Ge 44%"}, {"frequency_cm-1": 296, "symmetry": "Ag", "kinetic_energy_and_motion": "Ti 63%, Ge 36%"}, {"frequency_cm-1": 302, "symmetry": "Ag", "kinetic_energy_and_motion": "Ti 59%, Ge 40%"}, {"frequency_cm-1": 358, "symmetry": "Ag", "kinetic_energy_and_motion": "Si 65%, Ti 33%"}, {"frequency_cm-1": 368, "symmetry": "Ag", "kinetic_energy_and_motion": "Si 75%, Ti 21%; stretches Ge–Si"}, {"frequency_cm-1": 388, "symmetry": "Bg", "kinetic_energy_and_motion": "Si 77%, Ti 17%; stretches Ge–Si"}], "optical_modes_by_where_symmetry_allows_them": {"Raman": "16Ag + 8Bg", "infrared": "7Au + 14Bu"}}, "structure": {"cell": {"a": 5.078, "b": 3.701, "c": 13.306, "beta": 90.22}, "sites": [["Ti", "2e", 0.1244, 0.25, 0.3367], ["Ti", "2e", 0.1334, 0.25, 0.8349], ["Ti", "2e", 0.3629, 0.25, 0.5926], ["Ti", "2e", 0.3672, 0.25, 0.0892], ["Ge", "2e", 0.6518, 0.25, 0.7735], ["Ge", "2e", 0.8376, 0.25, 0.5248], ["Ge", "2e", 0.8414, 0.25, 0.0261], ["Si", "2e", 0.6491, 0.25, 0.2731]], "relaxed_in": "r²SCAN", "starting_structure": "an ordered model of a disordered alloy, made by putting other elements into a structure from the Materials Project or the Crystallography Open Database and relaxing it with the learned potential PET-OMat"}, "ground_state": {"method": "r²SCAN", "program": "dft", "energy_above_hull_meV_per_atom": 32, "magnetic_order": "none"}, "notes_on_the_results": {"notes": ["In r²SCAN the crystal has no gap, so any laser would be in resonance.", "A separate calculation of its harmonic spectrum, by frozen waves, found no imaginary mode at its own wavevectors."]}, "run_times": {"this_property": ["r²SCAN DFPT Γ-point phonons with their ground state (16 atoms, 352 k-points): 89 min on 16 vCPUs (AMD EPYC)."]}}